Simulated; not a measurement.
{"formula": "Cd2Fe3O8", "space_group": "C2", "property": "magnetic ordering temperature, exchange couplings and magnons", "method": {"name": "r²SCAN linear response, with a classical Monte Carlo", "program": "The DFT code and UppASD 6.0.2"}, "notes": ["These values belong to the calculated collinear order, which may well not be the real one, and another order would have others.", "The spins are turned slightly, with all the electrons free to relax, and the energy is mapped on E = −Σ J e·e over pairs of unit vectors, so a positive J favours parallel spins.", "The response leaves out the U with which the crystal was relaxed.", "The model leaves out anisotropy, which can hold a collinear order against a small gain.", "The Curie–Weiss temperature is much rougher than an ordering temperature, and can have the wrong sign where couplings compete.", "A coupling's neighbours are the number of such pairs that an atom of its first site has, on average.", "An element's sites are numbered as they come in the structure.", "The remaining notes are on the crystal's structure and ground state.", "In our tests on oxides, the gap in r²SCAN with a U missed measured ones by 0.5 eV on average, and was about as often too wide as too narrow.", "r²SCAN+U can choose the wrong magnetic order, or give one to a crystal that really has none.", "With a U, an order of the d orbitals can distort a crystal far more than it really does."], "caution": "The crystal's structure or ground state is in some doubt; see the notes after the results.", "values": {"curie_temperature_K": null, "mean_field_temperature_K": null, "curie_weiss_temperature_K": -380, "model_keeps_the_order": false, "magnon_bandwidth_meV": null, "mean_spins_with_what_they_induce_μB": {"Fe3": 2.85, "Fe2": 3.81, "Fe1": 4.66}, "chief_couplings": [{"pair": "Fe2–Fe1", "distance_Å": 2.83, "neighbours": 1, "spins": "opposed", "J_meV": -56.6}, {"pair": "Fe2–Fe1", "distance_Å": 3.15, "neighbours": 1, "spins": "opposed", "J_meV": -20.7}, {"pair": "Fe2–Fe1", "distance_Å": 5.89, "neighbours": 2, "spins": "opposed", "J_meV": 3.5}, {"pair": "Fe3–Fe2", "distance_Å": 2.93, "neighbours": 2, "spins": "parallel", "J_meV": -10.1}, {"pair": "Fe3–Fe1", "distance_Å": 2.96, "neighbours": 2, "spins": "opposed", "J_meV": -22.7}, {"pair": "Fe3–Fe1", "distance_Å": 5.04, "neighbours": 2, "spins": "opposed", "J_meV": -3.4}, {"pair": "Fe3–Fe1", "distance_Å": 5.31, "neighbours": 2, "spins": "opposed", "J_meV": 0.7}]}, "structure": {"cell": {"a": 10.69, "b": 5.983, "c": 4.976, "beta": 108.67}, "sites": [["Cd", "4c", 0.2209, 0, 0.6589], ["Fe", "2a", 0, 0.2359, 0], ["Fe", "2a", 0, 0.7628, 0], ["Fe", "2b", 0, 0.5042, 0.5], ["O", "4c", 0.0965, 0.5153, 0.8928], ["O", "4c", 0.1043, 0.2868, 0.4072], ["O", "4c", 0.1078, 0.7144, 0.4098], ["O", "4c", 0.1103, 0.9851, 0.9644]], "relaxed_in": "r²SCAN+U (U = 2.5 eV on Fe)", "starting_structure": "a guess, made by putting other elements into another crystal's structure, and relaxing or resizing it with learned potentials"}, "ground_state": {"method": "r²SCAN+U", "program": "dft", "energy_above_hull_meV_per_atom": 86, "magnetic_order": "ferrimagnetic", "kind_of_order_is_decided_in_this_method": false}, "notes_on_the_results": {"notes": ["In this calculation it is an insulator, with a gap of 0.34 eV. That is judged on a k-mesh, between whose points so narrow a gap may close. The moment on O3 (0.18 μB) counts as induced, and not as a spin. Induced moments are by Hirshfeld's partitioning.", "All of one atom's couplings add up to: Fe3 +28.4, Fe2 +48.7, Fe1 +121 meV. In such a sum each counts as positive where it favours this order. The model fades them out between 7 and 14 Å, and each sum is of the faded ones, though the chief couplings are given whole. In the model, parallel spins lie 81 meV per spin above this order, with the structure held.", "Cooled in UppASD, the model ends in a spiral or canted state, 2.4 meV per spin below this order. That gain is 6.7% of the cooled state's energy. In that state the Fe3–Fe2 pairs at 2.93 Å that are parallel in this order have a mean cosine of +0.08, and the Fe3–Fe1 pairs at 2.96 Å that are opposed in this order have a mean cosine of −0.67.", "In a classical Monte Carlo (UppASD) the cooled state orders at 72 K, against 350 K in mean field. Since that state isn't the collinear order that was calculated, neither of its temperatures is given as a value. Couplings from small turns may not hold so far from the calculated order, so they suggest only that turning some spins would lower it. In one direction its order has next to no stiffness, since its layers or chains are hardly coupled or since couplings cancel, and a lone layer or chain of such spins never quite orders. So the Monte Carlo's figure is only an estimate: the temperature at which the order spreads across the finite sample that was simulated, or across one of its layers. Whether and where the real crystal orders would depend on its anisotropy and on quantum fluctuations, which are left out. In a ferrimagnet the Curie–Weiss temperature describes only the susceptibility far above the transition, and says little about the transition itself.", "The response is on a k-mesh of 189 points, with a smearing of 0.05 eV.", "With the same couplings, quantum spins that all had one S would have mean-field and Curie–Weiss temperatures (S + 1)/S times as large as these classical ones. But the model's moments differ in size, and if the real spins do too, no such factor holds.", "For Cr, Mn, Fe and Ni, r²SCAN's couplings are usually too strong (judging by Alaei et al., arXiv:2504.15764). Classical spins order too low, which partly hides that in the temperature.", "The remaining notes are on the crystal's structure and ground state.", "The crystal's relaxation began in space group C2/m with 13 atoms in the primitive cell, and didn't keep that symmetry.", "The magnetic order is undecided, since most of the net moment is that of Fe spins, alone or in chains or layers, on which the other spins' couplings largely cancel, and no order was obtained that differs only in that these alternate.", "Against the structure on which the magnetic orders were first compared, the lowest one's relaxation shifts atoms by up to 0.09 Å."]}, "run_times": {"this_property": ["r²SCAN single point (13 atoms, 120 k-points, spin-polarised, light settings): 95 s on 4 vCPUs (Intel Xeon).", "r²SCAN single point with exchange couplings (13 atoms, 189 k-points, spin-polarised): 6.3 min on 16 vCPUs (Intel Xeon).", "UppASD, classical Heisenberg Monte Carlo temperature scan with the model's ground state (3 spins and 348 couplings per cell, supercells of some thousands of spins): 8.8 min on 2 vCPUs (AMD EPYC).", "Together these used 2.1 vCPU-hours."]}}